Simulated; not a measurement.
{"formula": "Cu2GeO3", "space_group": "Cc", "property": "Seebeck coefficient against doping and temperature", "of": {"carriers": "holes"}, "method": {"name": "Boltzmann equation at a constant relaxation time, on r²SCAN's bands with spin–orbit coupling", "program": "The DFT code and BoltzTraP2 26.3.1", "known_error": "In our tests on 18 doped crystals with gaps under 1 eV in r²SCAN, it missed 76 measured coefficients by 24 μV/K in the median, and nine in ten by under 100."}, "notes": ["BoltzTraP2 interpolated the bands from 217 k-points that symmetry leaves distinct, and misses further points near the edges by about 1 meV.", "The undoped values hang on the gap, and the coefficient above all on the assumption that electrons and holes have the same relaxation time.", "Each mass is that of one parabolic band with as many holes and the same conductivity or Seebeck coefficient. Those are of the holes alone, and count the undoped crystal's own among them.", "While one sign of carrier conducts, the coefficient depends on how the relaxation time changes with energy, and not on its length. The second set of values has scattering in proportion to the density of states, which in doped crystals missed measurements by more, nearly always falling short, and sometimes had the wrong sign.", "Doping only moves the Fermi level in the static crystal's bands, which is crude at 10²¹ per cm³. Phonon drag and polarons are left out, and whether the crystal can be so doped or so heated isn't calculated.", "The remaining notes are on the crystal's structure and ground state.", "r²SCAN binds monovalent Cu in oxides too weakly against divalent Cu and the metal, by about 0.1 eV for each Cu atom in our test against measurement. So it makes Cu₂O unstable against CuO and Cu, though the real one is stable.", "r²SCAN puts Cu's and Ag's filled d levels too high, so such a compound's gap is typically 0.8 to 1.5 eV too narrow, and can close."], "caution": "Some of these results are doubtful; see the notes after them.", "structure": {"cell": {"a": 5.486, "b": 10.647, "c": 5.364, "beta": 107.81}, "sites": [["Cu", "4a", 0, 0.1282, 0], ["Cu", "4a", 0.1721, 0.197, 0.6086], ["Ge", "4a", 0.556, 0.0827, 0.4561], ["O", "4a", 0.1832, 0.4618, 0.2957], ["O", "4a", 0.2072, 0.2769, 0.9268], ["O", "4a", 0.2228, 0.0807, 0.3657]], "relaxed_in": "r²SCAN", "starting_structure": "a calculated one from the Open Quantum Materials Database"}, "values": {"net_doping_per_cm3": [1e+18, 1e+19, 1e+20, 1e+21], "seebeck_coefficient_microvolt_per_K": {"300 K": [456, 513, 318, 126], "600 K": [-239, -176, 298, 193], "900 K": [-199, -197, -115, 202]}, "seebeck_coefficient_with_scattering_by_density_of_states_microvolt_per_K": {"300 K": [-478, 413, 294, 97], "600 K": [-293, -320, -244, 128], "900 K": [-209, -214, -259, -146]}, "seebeck_coefficient_by_axis_microvolt_per_K": {"best conducting": {"300 K": [512, 513, 317, 126], "600 K": [-218, -140, 323, 194], "900 K": [-188, -184, -82, 211]}, "second": {"300 K": [545, 513, 317, 124], "600 K": [-331, -70, 318, 184], "900 K": [-246, -250, -31, 201]}, "third": {"300 K": [-531, 477, 377, 214], "600 K": [-171, -352, -101, 294], "900 K": [-164, -156, -276, 128]}}, "conductivity_over_relaxation_time_1e18_per_ohm_m_s": {"300 K": [0.0079, 0.063, 0.62, 5.7], "600 K": [0.46, 0.36, 0.5, 4.1], "900 K": [2.3, 2.1, 1.4, 3.0]}, "conductivity_over_relaxation_time_by_axis_1e18_per_ohm_m_s": {"best conducting": {"300 K": [0.013, 0.11, 1.1, 10], "600 K": [0.63, 0.5, 0.86, 7.2], "900 K": [3.0, 2.9, 2.0, 5.1]}, "second": {"300 K": [0.0089, 0.076, 0.75, 6.9], "600 K": [0.4, 0.29, 0.58, 4.7], "900 K": [2.1, 1.9, 1.2, 3.3]}, "third": {"300 K": [0.0016, 0.0023, 0.021, 0.24], "600 K": [0.35, 0.28, 0.081, 0.36], "900 K": [1.7, 1.6, 1.0, 0.51]}}, "undoped_seebeck_coefficient_microvolt_per_K": {"300 K": -392, "600 K": -243, "900 K": -200}, "undoped_seebeck_coefficient_with_scattering_by_density_of_states_microvolt_per_K": {"300 K": -542, "600 K": -290, "900 K": -208}, "undoped_seebeck_coefficient_by_axis_microvolt_per_K": {"best conducting": {"300 K": -349, "600 K": -223, "900 K": -188}, "second": {"300 K": -588, "600 K": -328, "900 K": -245}, "third": {"300 K": -253, "600 K": -179, "900 K": -165}}, "undoped_conductivity_over_relaxation_time_1e18_per_ohm_m_s": {"300 K": 0.0087, "600 K": 0.48, "900 K": 2.3}, "undoped_conductivity_over_relaxation_time_by_axis_1e18_per_ohm_m_s": {"best conducting": {"300 K": 0.012, "600 K": 0.66, "900 K": 3.1}, "second": {"300 K": 0.0073, "600 K": 0.42, "900 K": 2.1}, "third": {"300 K": 0.0065, "600 K": 0.36, "900 K": 1.7}}, "undoped_carriers_of_each_sign_per_cm3": {"300 K": 1.9e+17, "600 K": 1.1e+19, "900 K": 5.4e+19}, "fermi_level_below_the_valence_band_top_eV": {"300 K": [-0.16, -0.1, -0.04, 0.04], "600 K": [-0.25, -0.23, -0.14, -0.01], "900 K": [-0.31, -0.3, -0.24, -0.07]}, "conductivity_mass_in_electron_masses": {"300 K": [4.5, 4.5, 4.5, 4.9], "600 K": [6.2, 6.2, 6.3, 6.9], "900 K": [9.2, 9.2, 9.2, 9.9]}, "seebeck_mass_in_electron_masses": {"300 K": [5.5, 5.5, 5.5, 4.8], "600 K": [4.8, 4.8, 4.7, 4.5], "900 K": [4.4, 4.4, 4.4, 4.3]}, "highest_power_factor_over_relaxation_time_1e10_W_per_m_K2_s": {"300 K": 9.9, "600 K": 15, "900 K": 12}, "doping_at_that_power_factor_per_cm3": {"300 K": 6e+20, "600 K": 1e+21, "900 K": 1e+21}, "seebeck_coefficient_at_that_power_factor_microvolt_per_K": {"300 K": 172, "600 K": 193, "900 K": 202}, "gap_of_these_bands_eV": 0.32}, "ground_state": {"method": "r²SCAN", "program": "dft", "energy_above_hull_meV_per_atom": 182, "magnetic_order": "none"}, "notes_on_the_results": {"notes": ["The undoped crystal's own electrons and holes change the coefficient by 10 μV/K or more up to 10¹⁸ per cm³ at 300 K, up to 10²⁰ at 600 K and up to 10²¹ at 900 K, and the second set's often at heavier doping and lower temperature too. Those values, of which some even have their sign reversed, hang on the gap, and on giving electrons and holes the same relaxation time. r²SCAN usually makes a gap too narrow. HSE06 gives these bands a gap of 1.53 eV.", "The bands have a gap of 0.32 eV, against a gap of 0.34 eV without spin–orbit coupling.", "Within 0.3 eV of their top, the valence bands have maxima at the zone-boundary point k = (0.5, 0.5, −0.5) (one valley), at a point near k = (0.1, 0, −0.01) (2 valleys, in one spin–orbit branch, 0.10 eV lower), at a point near k = (0.23, 0.01, −0.25) (2 valleys, 0.17 eV lower) and at Γ (one valley, 0.28 eV lower). Here k is in the reciprocal axes of the conventional cell. Valleys with a barrier of under 15 meV between them count as one. Where the coupling parts the spins, a valley that is named for a point may lie beside it.", "The values without an axis are for grains of all orientations side by side. In so low a symmetry the axes are the conductivity's principal ones, which are found anew at each doping and temperature. It can conduct under 5% as well along the third as it does at best, so the coefficient there is of little use, and a few carriers of the other sign can set it.", "The highest power factor is sought among the dopings of 10¹⁷ to 10²¹ per cm³ that give the coefficient the carriers' own sign, and leave the Fermi level within 0.5 eV of the gap. At 600 and 900 K it is still rising at one of those limits.", "The remaining notes are on the crystal's structure and ground state.", "The crystal's relaxation moved far from the starting structure.", "Another structure of this formula, one built by analogy in space group P2_12_12_1, lies 12 meV per atom below the crystal."]}, "run_times": {"this_property": ["r²SCAN+SOC single point with band energies, 3 runs (12 atoms, 135 k-points): from 23 s (bands at 46 k-points) to 47 s (bands at 127 k-points) on 16 vCPUs (AMD EPYC), summing to 1.7 min.", "BoltzTraP2, band interpolation and Boltzmann transport (12 atoms, 24 bands, 217 irreducible k-points): 11 s on 4 vCPUs (AMD EPYC).", "BoltzTraP2, band interpolation and search for valleys (12 atoms, 24 bands, 217 irreducible k-points): 4 s on 4 vCPUs (AMD EPYC).", "Together these used 28 vCPU-minutes."]}}